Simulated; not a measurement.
{"material": "amorphous SiO₂/largely crystalline HfO₂ with an oxide layer of 75% Zr and 25% Sc", "family": "dipole layers between amorphous silica and largely crystalline hafnia", "design": {"dopant": "Zr", "codopant": "Sc", "share": 25}, "added_cations_1e14_per_cm2": {"Sc": 1.81, "Zr": 5.44}, "method": "Learned potentials made this structure. NEP89 quenched the two films, and PET-MAD relaxed them, and then, with every mass set to 25 u, melted the middle of the stack at 5000 K, held it at 3200 K for 4.5 ps, cooled it to 1400 K in 9 ps and then to 100 K, and relaxed it. r²SCAN at 500 eV (PAW, Γ point, dipole correction) then relaxed it for up to 12 steps, towards 0.12 eV/Å. Atoms tagged 0 stayed where the potentials put them, and those tagged 2 moved as one body. The undoped stacks' and crystalline oxides' values were calculated beforehand in the DFT code, with the same PAW files. A threshold shift is the vacuum step of a blank, which is the same stack with a layer of HfO₂, less this stack's.", "check_against_measurements": "This method missed its check: for six elements, differences between mean shifts were 0.32 V off, where 0.25 was allowed and predicting no change gives 0.44. That supports a large change's direction, and not its size. The other quantities are unchecked. Measured with Sc alone, in other stacks: −0.05 V for a whole film of its oxide, with fixed charge taken out (Adachi et al., ECS Transactions 11(4), 157, 2007). No measured shift was compared for Zr.", "limits": "There is no silicon channel, gate metal or fixed charge, and the layer was put at the interface by hand. The potentials have no explicit long-range electrostatics. PET-MAD's energies favour large dipoles more than r²SCAN's do, so it probably exaggerates differences between layers. The slab's free faces can set its gap. The melt's height is fixed by an assumed volume for each oxide, which the added thickness mostly repeats.", "note": "This is one small glass. Its step scatters from glass to glass by 0.6 to 1.2 V, depending on the layer, so only the mean of many is a prediction. A state's shares are as the DFT code divides it among the atoms, and another division would give other shares.", "zero_of_the_shifts": "The blank only adds HfO₂ to HfO₂, which should shift nothing, yet its vacuum step lies 0.26 ± 0.05 V from that of the stack with no layer, for an unknown cause. So the zero of these shifts is unsure by about that much, and those from the blank were mostly more negative than the measured ones. This layer's mean shift is negative from the blank and positive from the stack with no layer, so the calculation doesn't show which way it moves a threshold.", "threshold_shift_of_all_cells_V": {"mean": -0.095, "standard_error": 0.066, "cells": 127, "mean_from_the_stack_with_no_layer": 0.167}, "r2SCAN": {"vacuum_step_hafnia_less_silica_eV": -2.656, "slab_gap_eV": 3.77, "highest_filled_state_shares": {"O": 0.95, "Si": 0.03, "Hf": 0.0, "Zr": 0.0, "Sc": 0.01}, "lowest_empty_state_shares": {"O": 0.4, "Si": 0.0, "Hf": 0.48, "Zr": 0.12, "Sc": 0.0}, "threshold_shift_V": 0.732, "largest_force_left_eV_per_angstrom": 0.104, "dopants": {"Sc": {"effective_coordination_number": 4.37, "oxygen_bond_angstrom": 2.033, "share_of_its_oxygens_on_Si": 0.4, "share_of_its_oxygens_on_Hf": 0.6}, "Zr": {"effective_coordination_number": 4.82, "oxygen_bond_angstrom": 2.047, "share_of_its_oxygens_on_Si": 0.33, "share_of_its_oxygens_on_Hf": 0.67}}, "Si_O_Si_bridges": 41, "oxygens_on_one_Si": 14, "O_O_bonds": 0}, "structure_from_the_learned_potentials": {"cell_angstrom": [10.5, 10.5, 29.0], "elements": "O O O O O Si O Si O O O O Si O Si O Si O Si O O O O Si O Si Si Si O Si O O O Si O Si Si O Si Si O O Si O O Si O Si O O O O O O O Si Si O O O O Si O O O O O O Si O O Si O O O O Hf O Hf Hf Hf Hf O O O O O O O Hf O O O O O O Hf O Hf Hf O O O O O O Hf O O O O Hf O Hf O O O Hf O Hf O O O O Hf O O O O O Hf Hf Hf O O Hf Hf O O Hf O Hf Hf Hf O O O O Zr Sc Zr O O Zr O O Sc O O O O Zr O Zr O O Zr", "tags": "11101000101010011001111111101001000111111101001000110011101000000100001011211122222121222121112122121111212211212121222222112212221211111211211211111111111111111111111", "positions_angstrom": [[5.439, 9.774, 10.282], [4.048, 5.761, 12.213], [7.324, 1.101, 10.856], [7.817, 4.798, 7.981], [0.632, 9.42, 13.958], [1.522, 1.25, 6.23], [5.402, 3.393, 7.724], [4.64, 0.647, 6.361], [7.268, 8.147, 11.924], [2.52, 8.545, 5.41], [4.029, 4.631, 9.779], [1.077, 5.396, 6.711], [4.477, 0.313, 9.417], [9.558, 6.74, 7.942], [8.636, 4.002, 6.825], [9.441, 1.063, 9.286], [3.832, 6.864, 13.418], [3.071, 0.876, 6.116], [10.462, 2.067, 8.584], [5.135, 7.869, 13.532], [2.372, 7.844, 9.938], [7.697, 6.792, 9.782], [4.722, 1.496, 10.543], [0.257, 4.289, 10.753], [7.518, 8.935, 14.343], [3.26, 4.781, 11.187], [6.786, 7.792, 13.408], [1.106, 8.886, 6.127], [10.259, 4.238, 12.305], [4.436, 5.568, 5.729], [0.708, 10.421, 5.667], [0.582, 2.953, 9.88], [4.964, 9.688, 5.728], [10.241, 6.297, 6.523], [1.336, 2.779, 5.624], [10.254, 4.943, 13.797], [5.876, 0.525, 11.28], [8.356, 9.346, 9.896], [3.778, 2.68, 13.215], [8.696, 0.3, 10.502], [3.106, 3.379, 11.931], [9.628, 5.039, 9.906], [2.011, 4.146, 6.257], [9.845, 7.629, 11.19], [1.316, 8.785, 7.754], [4.153, 4.334, 8.209], [3.406, 3.439, 14.595], [5.995, 3.208, 6.2], [0.04, 7.7, 5.745], [4.352, 5.691, 7.35], [1.66, 5.255, 10.911], [7.784, 1.451, 14.069], [7.597, 3.036, 6.094], [9.241, 5.176, 5.855], [2.981, 10.266, 9.239], [6.188, 1.473, 13.965], [8.34, 7.96, 10.73], [9.753, 3.099, 7.566], [0.995, 4.4, 14.693], [5.626, 4.54, 5.335], [3.855, 8.33, 7.649], [4.02, 8.399, 6.019], [4.667, 7.1, 5.283], [5.421, 1.825, 5.596], [1.115, 1.322, 7.775], [9.484, 0.149, 11.909], [2.792, 3.655, 7.61], [5.012, 0.698, 7.946], [2.661, 8.774, 8.671], [3.067, 4.83, 5.215], [3.828, 6.323, 15.02], [8.626, 5.834, 8.911], [9.32, 3.086, 19.625], [2.445, 7.562, 13.066], [2.192, 1.967, 23.784], [6.9, 2.413, 18.657], [2.229, 1.76, 18.255], [1.958, 1.566, 16.218], [7.442, 8.364, 23.357], [2.19, 5.778, 22.262], [0.441, 8.366, 23.359], [0.442, 3.114, 23.359], [7.442, 6.891, 21.969], [9.427, 9.553, 15.84], [0.441, 9.616, 21.774], [1.52, 7.693, 16.618], [0.442, 1.643, 21.969], [5.692, 7.219, 23.783], [0.442, 4.366, 21.776], [8.977, 6.711, 18.436], [9.189, 9.658, 23.73], [2.005, 8.441, 19.684], [0.921, 3.349, 17.76], [3.973, 8.129, 18.155], [9.19, 1.967, 23.783], [7.622, 0.08, 17.845], [3.942, 8.364, 23.36], [7.44, 1.642, 21.969], [4.449, 8.132, 16.186], [5.691, 5.778, 22.261], [2.241, 5.63, 20.092], [2.233, 3.086, 19.849], [5.68, 5.061, 20.025], [0.393, 0.69, 18.289], [2.191, 7.218, 23.785], [5.713, 9.656, 16.634], [5.69, 0.529, 22.258], [9.191, 7.217, 23.784], [5.982, 4.337, 15.882], [3.872, 0.466, 18.09], [3.939, 4.364, 21.778], [0.442, 9.776, 19.731], [7.441, 9.615, 21.773], [0.496, 4.282, 19.576], [3.939, 9.614, 21.776], [4.077, 3.026, 17.847], [2.189, 9.659, 23.733], [2.19, 0.529, 22.26], [0.442, 6.892, 21.97], [9.191, 0.53, 22.258], [5.691, 1.968, 23.784], [5.69, 4.41, 23.735], [7.369, 7.988, 18.424], [9.085, 5.547, 20.148], [7.441, 3.114, 23.359], [3.941, 1.642, 21.97], [9.675, 8.361, 19.358], [3.941, 6.891, 21.973], [7.439, 4.365, 21.776], [2.188, 4.409, 23.736], [7.468, 4.14, 19.569], [9.191, 5.778, 22.26], [3.835, 9.602, 19.585], [9.122, 0.314, 20.161], [6.29, 7.205, 16.117], [5.706, 1.089, 17.421], [2.135, 6.956, 18.347], [9.191, 4.408, 23.732], [2.277, 0.416, 20.09], [7.574, 8.826, 16.46], [5.692, 9.66, 23.732], [8.963, 1.561, 18.335], [7.524, 5.524, 15.619], [3.941, 3.114, 23.36], [7.795, 5.127, 17.87], [8.965, 7.051, 16.361], [9.064, 2.369, 16.614], [7.264, 6.308, 13.823], [0.286, 2.892, 15.792], [1.25, 7.414, 11.465], [0.14, 7.932, 15.224], [3.284, 9.442, 15.329], [3.495, 5.537, 17.804], [3.832, 4.363, 19.503], [0.374, 5.891, 18.306], [0.186, 1.451, 14.361], [7.561, 9.491, 19.686], [5.417, 2.697, 13.19], [5.808, 0.26, 12.881], [5.695, 10.336, 19.989], [3.144, 1.2, 13.281], [2.062, 0.286, 14.607], [5.617, 1.488, 15.509], [9.258, 0.128, 13.89], [9.037, 4.416, 14.771], [10.346, 6.56, 13.765], [4.111, 4.432, 16.081]]}, "structure_after_r2SCAN": {"cell_angstrom": [10.5, 10.5, 29.0], "elements": "O O O O O Si O Si O O O O Si O Si O Si O Si O O O O Si O Si Si Si O Si O O O Si O Si Si O Si Si O O Si O O Si O Si O O O O O O O Si Si O O O O Si O O O O O O Si O O Si O O O O Hf O Hf Hf Hf Hf O O O O O O O Hf O O O O O O Hf O Hf Hf O O O O O O Hf O O O O Hf O Hf O O O Hf O Hf O O O O Hf O O O O O Hf Hf Hf O O Hf Hf O O Hf O Hf Hf Hf O O O O Zr Sc Zr O O Zr O O Sc O O O O Zr O Zr O O Zr", "tags": "11101000101010011001111111101001000111111101001000110011101000000100001011211122222121222121112122121111212211212121222222112212221211111211211211111111111111111111111", "positions_angstrom": [[5.41, 9.709, 10.202], [4.082, 5.635, 12.161], [7.308, 1.032, 10.816], [7.817, 4.798, 7.981], [0.639, 9.247, 13.695], [1.522, 1.25, 6.23], [5.402, 3.393, 7.724], [4.64, 0.647, 6.361], [7.185, 8.178, 11.787], [2.52, 8.545, 5.41], [4.052, 4.622, 9.768], [1.077, 5.396, 6.711], [4.454, 0.29, 9.389], [9.558, 6.74, 7.942], [8.636, 4.002, 6.825], [9.41, 1.074, 9.242], [3.837, 6.722, 13.337], [3.071, 0.876, 6.116], [10.462, 2.067, 8.584], [5.132, 7.756, 13.48], [2.344, 7.867, 9.965], [7.646, 6.762, 9.743], [4.724, 1.438, 10.539], [0.272, 4.253, 10.693], [7.563, 8.801, 14.194], [3.233, 4.718, 11.135], [6.788, 7.694, 13.255], [1.106, 8.886, 6.127], [10.302, 4.06, 12.229], [4.436, 5.568, 5.729], [0.708, 10.421, 5.667], [0.619, 2.927, 9.846], [4.964, 9.688, 5.728], [10.241, 6.297, 6.523], [1.336, 2.779, 5.624], [10.307, 4.816, 13.676], [5.869, 0.424, 11.216], [8.301, 9.325, 9.74], [3.784, 2.499, 13.012], [8.665, 0.251, 10.395], [3.061, 3.285, 11.812], [9.632, 5.037, 9.906], [2.011, 4.146, 6.257], [9.784, 7.649, 11.1], [1.316, 8.785, 7.754], [4.153, 4.334, 8.209], [3.371, 3.186, 14.424], [5.995, 3.208, 6.2], [0.04, 7.7, 5.745], [4.352, 5.691, 7.35], [1.654, 5.234, 10.874], [7.808, 1.342, 13.909], [7.597, 3.036, 6.094], [9.241, 5.176, 5.855], [2.951, 10.272, 9.231], [6.212, 1.358, 13.83], [8.287, 7.97, 10.62], [9.753, 3.099, 7.566], [1.048, 4.326, 14.604], [5.626, 4.54, 5.335], [3.855, 8.33, 7.649], [4.02, 8.399, 6.019], [4.667, 7.1, 5.283], [5.421, 1.825, 5.596], [1.115, 1.322, 7.775], [9.482, 0.023, 11.773], [2.792, 3.655, 7.61], [5.012, 0.698, 7.946], [2.661, 8.774, 8.671], [3.067, 4.83, 5.215], [3.867, 6.123, 14.901], [8.626, 5.834, 8.911], [9.377, 2.802, 19.37], [2.443, 7.419, 13.04], [2.248, 1.602, 23.536], [6.975, 2.155, 18.424], [2.274, 1.445, 18.017], [1.998, 1.327, 15.989], [7.498, 8.0, 23.109], [2.246, 5.414, 22.014], [0.497, 8.001, 23.112], [0.498, 2.75, 23.112], [7.498, 6.527, 21.721], [9.506, 9.38, 15.658], [0.497, 9.252, 21.527], [1.524, 7.496, 16.462], [0.498, 1.279, 21.722], [5.748, 6.855, 23.536], [0.498, 4.002, 21.529], [9.053, 6.429, 18.167], [9.245, 9.294, 23.483], [2.071, 8.123, 19.458], [0.978, 3.064, 17.546], [4.034, 7.831, 17.91], [9.246, 1.602, 23.535], [7.673, -0.177, 17.65], [3.998, 8.0, 23.113], [7.496, 1.277, 21.721], [4.526, 7.981, 15.952], [5.747, 5.414, 22.014], [2.295, 5.31, 19.861], [2.29, 2.764, 19.612], [5.737, 4.758, 19.802], [0.462, 0.384, 18.051], [2.247, 6.853, 23.538], [5.779, 9.475, 16.399], [5.746, 0.164, 22.011], [9.247, 6.853, 23.537], [6.031, 4.125, 15.602], [3.904, 0.161, 17.866], [3.995, 4.0, 21.53], [0.507, 9.46, 19.482], [7.497, 9.251, 21.526], [0.558, 3.988, 19.329], [3.995, 9.25, 21.528], [4.192, 2.709, 17.631], [2.245, 9.295, 23.486], [2.246, 0.165, 22.012], [0.498, 6.528, 21.722], [9.247, 0.165, 22.01], [5.747, 1.604, 23.536], [5.746, 4.046, 23.488], [7.431, 7.708, 18.207], [9.14, 5.256, 19.894], [7.497, 2.749, 23.112], [3.997, 1.278, 21.723], [9.739, 8.067, 19.091], [3.997, 6.526, 21.725], [7.495, 4.001, 21.528], [2.244, 4.045, 23.489], [7.534, 3.877, 19.304], [9.248, 5.414, 22.013], [3.887, 9.289, 19.338], [9.196, 0.008, 19.922], [6.36, 7.019, 15.909], [5.727, 0.883, 17.25], [2.196, 6.656, 18.106], [9.247, 4.043, 23.485], [2.33, 0.09, 19.858], [7.654, 8.627, 16.274], [5.748, 9.295, 23.485], [9.046, 1.277, 18.092], [7.532, 5.36, 15.372], [3.997, 2.749, 23.113], [7.832, 4.88, 17.607], [9.035, 6.858, 16.126], [9.168, 2.052, 16.36], [7.28, 6.193, 13.585], [0.362, 2.702, 15.571], [1.183, 7.407, 11.451], [0.214, 7.774, 15.017], [3.258, 9.252, 15.164], [3.527, 5.206, 17.596], [3.89, 4.035, 19.271], [0.438, 5.59, 18.063], [0.259, 1.303, 14.11], [7.617, 9.204, 19.448], [5.425, 2.565, 13.038], [5.809, 0.114, 12.809], [5.739, 10.056, 19.765], [3.188, 1.001, 13.018], [2.099, 0.094, 14.346], [5.64, 1.357, 15.366], [9.274, 0.007, 13.736], [9.088, 4.264, 14.619], [10.371, 6.425, 13.544], [4.169, 4.187, 15.859]]}, "run_times": ["melt and quench of 2 cells with the learned potential PET-MAD, 64 runs (167 atoms): 2,352 to 5,204 s each on 4 vCPUs (AMD EPYC, Intel Xeon).", "r²SCAN relaxation, 128 runs (167 atoms): 99 to 1,208 s each on 16 vCPUs (AMD EPYC, Intel Xeon).", "HSE06 single point, 4 runs (167 atoms): 460 to 646 s each on 16 vCPUs (AMD EPYC)."]}